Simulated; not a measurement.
{"formula": "Na3Gd(CO3)3", "space_group": "Ama2", "property": "lattice thermal conductivity", "of": {"temperature_K": 600}, "method": {"name": "the phonons' Boltzmann equation with three-phonon, four-phonon and isotope scattering but none by spins, and wave-like tunnelling between branches, on forces from r²SCAN", "program": "The DFT code, phono3py 4.13 and FourPhonon 1.3, with our own scripts for the force constants", "known_error": "In our tests near 300 K, some in PBEsol, crystals that were too anharmonic for this method or had imaginary modes came out at 0.3 to 4 times the measured value."}, "notes": ["The forces are those of the ferromagnetic state that was calculated, at 0 K. Heat that the spins carry is left out, and so is their scattering of phonons. That scattering would lower the lattice's part, above all where the spins are disordered. In our test at 300 K, MnF₂, MnO and MnTe, and NiO and Fe₂O₃ with a U, came out at 0.7 to 1.4 times their measured conductivities, but Cr₂O₃ at 3.4 times.", "An element's sites are numbered in the order in which the structure lists them.", "Wavevectors q are in the reciprocal axes of the conventional cell.", "The remaining notes are on the crystal's structure and ground state.", "The gap in r²SCAN is typically 20 to 30% too narrow, by our tests.", "r²SCAN can choose the wrong magnetic order, or give one to a crystal that really has none."], "caution": "Some of these results are doubtful; see the notes after them.", "values": {"conductivity_W_per_m_K": null}, "structure": {"cell": {"a": 9.917, "b": 10.948, "c": 7.088}, "sites": [["Na", "4a", 0, 0, 0], ["Na", "4b", 0.25, 0.0181, 0.3167], ["Na", "4b", 0.25, 0.2955, 0.4301], ["Gd", "4b", 0.25, 0.2279, 0.9291], ["C", "4b", 0.25, 0.0122, 0.702], ["C", "8c", 0.0013, 0.2947, 0.7563], ["O", "4b", 0.25, 0.0097, 0.8864], ["O", "4b", 0.25, 0.1169, 0.6215], ["O", "4b", 0.25, 0.4128, 0.108], ["O", "8c", 0.0119, 0.1935, 0.8447], ["O", "8c", 0.1093, 0.3589, 0.7303], ["O", "8c", 0.1134, 0.1662, 0.1982]], "relaxed_in": "r²SCAN", "starting_structure": "a measured one from the Crystallography Open Database"}, "ground_state": {"method": "r²SCAN", "program": "dft", "energy_above_hull_meV_per_atom": 0, "magnetic_order": "ferromagnetic", "kind_of_order_is_decided_in_this_method": false}, "notes_on_the_results": {"notes": ["The conductivity isn't settled, since the calculation gives its phonons a mean width of 19.8% of their frequencies, counting none as over 100%, which is too wide for the method, whose limit is 8%. That width may be the method's error, since the crystal has stiff bonds, with phonons up to 1595 cm⁻¹, and where such bonds swing, as in a molecular ion, this method can overstate four-phonon scattering. Without four-phonon scattering, whose calculated rates are unsure once they are so high, the mean width would be 6.0%. The fitted force constants give no imaginary phonon.", "The solution itself came to 0.76 W/(m K), as a mean over directions. That and the figures below may be far off, and count as no values. In our tests, crystals that were too anharmonic mostly came out at 0.4 to 0.9 times their measured conductivities, but CuI at 4 times. The force constants were fitted to the forces in 70 randomly displaced supercells, with Born charges found by perturbation theory with PBEsol, on the crystal as relaxed in that.", "By direction, the solution came to 0.80 W/(m K) along a, 0.81 along b and 0.67 along c.", "The heat capacity is 2.90 MJ/(m³ K). In displacements as large as classical thermal motion's, the cubic forces are 19% of the harmonic ones. The strongest bonds set that figure, which says little of a loosely held atom. Over all the modes, most of which carry little heat, the phonons' widths are on average 19.8% of their frequencies, and would be 6.0% without four-phonon scattering. Four-phonon collisions make 48% of the scattering of those that carry the heat.", "Half of the heat is carried by phonons below 48 cm⁻¹, and nine tenths below 246, in a spectrum that reaches 1595 and whose widest gap runs from 358 to 679. Half is carried by free paths of over 3.1 nm, in modes that hold 0.31% of the heat capacity. Half is carried by phonons that are faster than 2.7 km/s, and half by those that live longer than 1.3 ps. These medians follow whichever modes still carry the heat, so more scattering can raise them.", "By frequency, in steps of 100 cm⁻¹ from zero, the shares of the heat are 81, 7, 4, 2, 0, 0 and 1%, with 5% above 700. By branch, counted from the lowest at each wavevector, the first 6 carry 25, 28, 22, 2, 2 and 2%, and the other 90 together 20%.", "These are the 8 modes with the largest shares of the heat on this mesh of 150 wavevectors, each with its number of equivalent wavevectors, its frequency, speed and lifetime, and their joint share: branch 3 at q = (0, 1/3, 0), ×2, 61 cm⁻¹, 5.5 km/s, 1.6 ps, 7.7%; branch 1 at q = (1/5, 0, 0), ×2, 20 cm⁻¹, 2.9 km/s, 7.1 ps, 5.5%; branch 2 at q = (1/5, 1/3, 0), ×4, 43 cm⁻¹, 3.4 km/s, 1.5 ps, 4.4%; branch 2 at q = (1/5, 0, 0), ×2, 20 cm⁻¹, 3.0 km/s, 5.5 ps, 4.3%; branch 3 at q = (1/5, 0, 0), ×2, 42 cm⁻¹, 5.6 km/s, 1.5 ps, 4.3%; branch 2 at q = (0, 1/3, 1/5), ×4, 38 cm⁻¹, 2.7 km/s, 2.3 ps, 4.2%; branch 1 at q = (1/5, 0, 1/5), ×4, 33 cm⁻¹, 2.7 km/s, 2.5 ps, 4.1%; branch 1 at q = (0, 1/3, 0), ×2, 29 cm⁻¹, 2.7 km/s, 3.3 ps, 3.8%. The modes nearest Γ also stand for the longer waves that the mesh misses, so their shares, and those of the lowest frequencies, depend on the mesh. The four-phonon rates are sampled at random, so the lifetime and share of a mode that is scattered mostly that way can be far off.", "It would be 40% higher without four-phonon scattering, the same with one isotope of each element, and the same by relaxation times. Tunnelling between modes gives 74% of it, or 0.57 W/(m K), which is left out of the shares of the heat above. Our own correction for the longest sound waves, which phono3py's mesh samples poorly, gives 5% of the conductivity. In grains of 100 nm, whose walls scatter every phonon, it is 0.75 W/(m K), or 99% as much. That includes 0.57 W/(m K) of tunnelling, which was calculated again with the walls' scattering added to the modes' widths. Of the heat in those grains, tunnelling aside, half is carried below 49 cm⁻¹ and nine tenths below 267, and the lowest three branches carry 73%. With tunnelling, the conductivity within such a grain is 0.79 W/(m K) along a, 0.80 along b and 0.67 along c. Tunnelling isn't calculated again for the mean values without four-phonon scattering and with one isotope of each element, but is held at 0.57 W/(m K).", "By the fitted force constants, the lowest optical mode at Γ is 75 cm⁻¹, with 55% of its kinetic energy on O (25% on O4 and 11% on O2), 21% on Gd, 12% on Na and 12% on C; and the lowest mode of the waves that double the cell, at q = (0, 1/2, 1/2), is 46 cm⁻¹, with 67% of its kinetic energy on O (24% on O4 and 12% on O2), 14% on Na and 12% on C. A mode can be low because its atoms are heavy, so these shares needn't show which atom is held most loosely.", "At 600 K its phonons are strongly damped. Heat then also shifts their frequencies, which is left out, and can change the value by a third or more. The widths and the four-phonon share may be too high, and the conductivity too low, since the crystal has stiff bonds, with phonons up to 1595 cm⁻¹, and where such bonds swing, as in a molecular ion, this method can overstate four-phonon scattering.", "A separate calculation of its harmonic spectrum, by frozen waves, found no imaginary mode at its own wavevectors.", "The remaining notes are on the crystal's structure and ground state.", "The magnetic order is undecided, since the lowest states are too close to rank with confidence.", "The gap depends on the order: in r²SCAN and on the same k-points, another state, with opposed spins and no net moment, has a gap that is 0.06 eV wider."]}, "run_times": {"this_property": ["Drawing of randomly displaced supercells: 4 s on 4 vCPUs (AMD EPYC).", "r²SCAN single point, 74 runs (spin-polarised): from 14 s (128 atoms, 1 k-point) to 95 s (160 atoms, 6 k-points) on 16 vCPUs, summing to 40 min.", "PBEsol single point (32 atoms, 32 k-points, spin-polarised): 30 s on 4 vCPUs (AMD EPYC).", "PBEsol single point (32 atoms, 108 k-points, spin-polarised): 26 s on 16 vCPUs (AMD EPYC).", "PBEsol relaxation (32 atoms, 32 k-points, spin-polarised, 5 steps): 18 s on 16 vCPUs (AMD EPYC).", "PBEsol single point with band energies, 2 runs (32 atoms, 108 k-points, spin-polarised): 26 s (bands at 9 k-points) and 37 s (bands at 54 k-points) on 16 vCPUs (AMD EPYC).", "PBEsol DFPT permittivity and Born charges with their ground state (32 atoms, 32 k-points, further k-points of its own for the field's response, spin-polarised): 51 s on 16 vCPUs (AMD EPYC).", "phono3py and FourPhonon, phonon Boltzmann transport with three-phonon scattering and randomly sampled four-phonon processes, after a fit of force constants to given forces (32 atoms, 150 three-phonon q-points): 12 min on 16 vCPUs (AMD EPYC).", "Together these used 15 vCPU-hours."]}}